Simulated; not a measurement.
{"formula": "SbPS4", "space_group": "C222_1", "property": "refractive index and optical absorption", "method": {"name": "r²SCAN+rVV10 by independent particles, moved to HSE06's gap, without excitons, local fields, phonons or spin–orbit coupling", "program": "dft", "known_error": "In our tests on 54 crystals with direct gaps over 1.2 eV, it missed the refractive index measured below the gap by 3% on average, while Abbe numbers were about a quarter too high, and absorption near the edge was often only half the measured."}, "notes": ["If p, d or f levels of Sb form a band edge, spin–orbit coupling mixes them, which can brighten a weak or forbidden transition, though not one that parity forbids, and can shrink the spread between polarisations.", "The onsets share the error of HSE06's gap. In our tests on 150 semiconductors to which it gave 1 to 4 eV, HSE06 missed the measured gap by 0.3 eV on average, and was up to about 1 eV too narrow in ionic ones.", "Coordinates of k are in the reciprocal axes of the conventional cell.", "The remaining notes are on the crystal's structure and ground state.", "The gap in r²SCAN+rVV10 is typically 20 to 30% too narrow, by our tests."], "caution": "Some of these results are doubtful; see the notes after them.", "values": {"refractive_index_at_long_wavelengths": 2.64, "electronic_permittivity": 6.98, "refractive_index_at_589_nm": 2.89, "refractive_index_at_589_nm_by_polarisation": {"along a": 2.75, "along b": 2.9, "along c": 3.01}, "birefringence_at_long_wavelengths": 0.207, "birefringence_at_589_nm": 0.259, "abbe_number": 7.7, "onset_of_direct_absorption_at_1_per_μm_eV": 2.8, "onset_above_band_gap_eV": 0.18, "onset_of_direct_absorption_at_10_per_μm_eV": 3.17, "direct_absorption_at_589_nm_per_μm": 0, "efficiency_of_an_ideal_solar_cell_0.5_μm_thick_by_direct_absorption_percent": 6.5}, "structure": {"cell": {"a": 6.787, "b": 9.178, "c": 9.858}, "sites": [["Sb", "4a", 0.2267, 0, 0], ["P", "4b", 0, 0.2325, 0.25], ["S", "8c", 0.0209, 0.3454, 0.068], ["S", "8c", 0.2565, 0.1222, 0.251]], "relaxed_in": "r²SCAN+rVV10", "starting_structure": "a calculated one from the Alexandria database"}, "ground_state": {"method": "r²SCAN+rVV10", "program": "dft", "energy_above_hull_meV_per_atom": 83, "magnetic_order": "none"}, "notes_on_the_results": {"notes": ["Every transition is moved up by 0.58 eV, which makes the least direct gap 2.77 eV, as in HSE06. The band gap in HSE06 is 2.62 eV, and without phonons nothing is absorbed between the two.", "The transition across r²SCAN+rVV10's least direct gap, at a point near k = (0, 1, 0.22), is weak: its Kane energy 2|p|²/m is 0.97 eV, as a mean over polarisations (0.02 along a, 2.8 along b and 0.11 along c). That is summed over the 2 transitions within about 0.03 eV of the lowest. The first transition at that point whose mean Kane energy is 1 eV or more lies 0.35 eV higher.", "Some polarisation reaches 1 per μm at 2.77 eV, and at 2.94 eV all of them do, a spread of 0.17 eV. By axis, it is first reached at 2.90 eV along a, 2.77 eV along b and 2.94 eV along c.", "Up to 10 eV, the mean ε₂, smoothed by 0.1 eV, has a peak of 14 at 4.7 eV.", "Sunlight (AM1.5G) offers 4.8 mA/cm² above the band gap of 2.62 eV, of which a film 500 nm thick on a mirror, with no reflection at its front, absorbs 3.1 by direct transitions. With only the radiative loss of a perfect absorber with that gap, a film's efficiency would be 6.5%.", "Spin–orbit coupling, which is left out, narrows the least direct gap by 0.11 eV, and may move the onsets by as much. The Abbe number would be lower, with the edge so near to blue light.", "The remaining notes are on the crystal's structure and ground state.", "The crystal lies 83 meV per atom above another structure of this formula, a measured one (COD 4101248) in space group P-1, whose strongest bonds, judged by their lengths, form chains."]}, "run_times": {"this_property": ["HSE06 single point with band energies (12 atoms, 32 k-points, bands at 4 k-points): 26 s on 16 vCPUs (Intel Xeon).", "r²SCAN+rVV10 single point with independent-particle optics (12 atoms, 63 k-points, 100 bands, k·p interpolation between the k-points): 63 s on 4 vCPUs (Intel Xeon).", "r²SCAN+rVV10 single point with independent-particle optics (12 atoms, 63 k-points, 1 k-point for the optics, 22 empty bands): 43 s on 4 vCPUs (Intel Xeon).", "Together these used 14 vCPU-minutes."]}}